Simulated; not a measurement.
{"material": "amorphous SiO₂/largely crystalline HfO₂ with an oxide layer of 75% B and 25% Ga", "family": "dipole layers between amorphous silica and largely crystalline hafnia", "design": {"dopant": "B", "codopant": "Ga", "share": 25}, "added_cations_1e14_per_cm2": {"B": 5.44, "Ga": 1.81}, "method": "Learned potentials made this structure. NEP89 quenched the two films, and PET-MAD relaxed them, and then, with every mass set to 25 u, melted the middle of the stack at 5000 K, held it at 3200 K for 4.5 ps, cooled it to 1400 K in 9 ps and then to 100 K, and relaxed it. r²SCAN at 500 eV (PAW, Γ point, dipole correction) then relaxed it for up to 12 steps, towards 0.12 eV/Å. Atoms tagged 0 stayed where the potentials put them, and those tagged 2 moved as one body. The undoped stacks' and crystalline oxides' values were calculated beforehand in the DFT code, with the same PAW files. A threshold shift is the vacuum step of a blank, which is the same stack with a layer of HfO₂, less this stack's.", "check_against_measurements": "This method missed its check: for six elements, differences between mean shifts were 0.32 V off, where 0.25 was allowed and predicting no change gives 0.44. That supports a large change's direction, and not its size. The other quantities are unchecked. No measured shift was compared for B. No measured shift was compared for Ga.", "limits": "There is no silicon channel, gate metal or fixed charge, and the layer was put at the interface by hand. The potentials have no explicit long-range electrostatics. PET-MAD's energies favour large dipoles more than r²SCAN's do, so it probably exaggerates differences between layers. The slab's free faces can set its gap. The melt's height is fixed by an assumed volume for each oxide, which the added thickness mostly repeats.", "note": "This is one small glass. Its step scatters from glass to glass by 0.6 to 1.2 V, depending on the layer, so only the mean of many is a prediction. A state's shares are as the DFT code divides it among the atoms, and another division would give other shares.", "zero_of_the_shifts": "The blank only adds HfO₂ to HfO₂, which should shift nothing, yet its vacuum step lies 0.26 ± 0.05 V from that of the stack with no layer, for an unknown cause. So the zero of these shifts is unsure by about that much, and those from the blank were mostly more negative than the measured ones.", "threshold_shift_of_all_cells_V": {"mean": 0.026, "standard_error": 0.08, "cells": 128, "mean_from_the_stack_with_no_layer": 0.29}, "r2SCAN": {"vacuum_step_hafnia_less_silica_eV": -1.717, "slab_gap_eV": 3.988, "highest_filled_state_shares": {"Si": 0.0, "O": 0.95, "Hf": 0.05, "B": 0.0, "Ga": 0.0}, "lowest_empty_state_shares": {"Si": 0.0, "O": 0.43, "Hf": 0.55, "B": 0.02, "Ga": 0.0}, "threshold_shift_V": 0.116, "largest_force_left_eV_per_angstrom": 0.098, "dopants": {"B": {"effective_coordination_number": 3.13, "oxygen_bond_angstrom": 1.389, "share_of_its_oxygens_on_Si": 0.29, "share_of_its_oxygens_on_Hf": 0.59}, "Ga": {"effective_coordination_number": 4.48, "oxygen_bond_angstrom": 1.909, "share_of_its_oxygens_on_Si": 0.0, "share_of_its_oxygens_on_Hf": 0.89}}, "Si_O_Si_bridges": 44, "oxygens_on_one_Si": 8, "O_O_bonds": 0}, "structure_from_the_learned_potentials": {"cell_angstrom": [10.5, 10.5, 29.0], "elements": "Si Si Si Si O Si O O O O O O O O Si O Si O O O O Si Si O Si O Si Si O Si O Si O O Si O O Si Si O Si O O O Si O Si O O O O O O O O Si O O O Si O O O O O O Si O O O Si O O O O Hf Hf Hf O O Hf O Hf O Hf O O Hf O O Hf Hf O O Hf Hf O O Hf Hf O O O O Hf O O Hf O Hf O O Hf O O O O O O O Hf O O O O Hf Hf O O O O O Hf Hf O O O O O O O O Hf Hf O O O B O B B B B O O O O Ga O Ga O O O B", "tags": "10110101010010101001100110010000001010010001110011011111001011010101111012222222211112211112212111111122111221212121221211121121221112221212222211111111111111111111", "positions_angstrom": [[5.521, 10.005, 13.138], [0.029, 0.477, 6.469], [4.212, 1.185, 11.233], [1.376, 1.116, 10.14], [0.359, 4.674, 5.829], [9.254, 2.419, 11.226], [9.82, 3.483, 7.852], [2.571, 1.145, 11.241], [0.684, 6.24, 8.039], [6.645, 9.727, 12.0], [0.181, 1.954, 5.817], [3.672, 9.9, 8.121], [0.193, 7.508, 10.177], [10.15, 7.222, 5.84], [4.418, 3.859, 9.786], [7.643, 7.976, 5.918], [10.381, 6.074, 9.44], [6.54, 6.491, 7.716], [8.519, 3.264, 5.549], [4.713, 10.429, 10.338], [0.978, 8.07, 12.565], [5.299, 6.483, 8.728], [2.772, 0.63, 7.519], [1.982, 4.691, 12.954], [8.145, 10.047, 11.533], [7.267, 3.893, 7.771], [9.726, 9.904, 8.99], [1.955, 4.996, 11.342], [4.418, 3.445, 8.22], [9.18, 8.419, 6.345], [9.658, 9.838, 5.669], [4.358, 3.107, 6.65], [4.987, 6.878, 5.638], [2.139, 1.494, 8.747], [8.428, 5.998, 14.664], [1.559, 10.446, 6.677], [4.484, 8.754, 13.239], [0.732, 6.16, 6.409], [6.57, 6.749, 6.128], [5.051, 7.949, 9.418], [3.713, 6.039, 6.3], [9.44, 8.628, 7.964], [3.912, 6.239, 7.904], [4.894, 2.559, 10.663], [4.018, 9.2, 9.56], [2.493, 6.512, 11.182], [8.556, 4.02, 8.726], [9.779, 0.637, 7.913], [4.742, 0.878, 12.735], [9.401, 7.274, 14.314], [2.232, 6.563, 5.908], [0.24, 2.14, 10.64], [5.333, 5.239, 9.815], [9.051, 8.99, 12.337], [8.382, 3.123, 10.052], [10.108, 8.429, 13.393], [7.074, 5.351, 5.478], [8.817, 5.601, 9.049], [9.343, 3.444, 12.457], [9.993, 3.36, 6.24], [0.51, 4.99, 10.516], [3.059, 8.701, 15.166], [3.708, 4.437, 5.952], [0.546, 10.198, 9.914], [3.584, 1.677, 6.561], [1.422, 2.54, 18.32], [7.146, 3.866, 6.146], [2.948, 4.102, 10.43], [2.639, 8.825, 10.355], [8.418, 9.856, 9.942], [1.563, 7.822, 11.054], [5.812, 2.971, 5.916], [0.839, 5.526, 19.824], [0.763, 6.737, 23.469], [7.766, 6.737, 23.462], [4.266, 0.118, 21.992], [6.015, 2.783, 23.092], [7.766, 0.12, 21.993], [6.016, 4.253, 21.7], [9.518, 6.782, 21.507], [9.515, 2.782, 23.099], [7.804, 0.441, 19.559], [5.829, 6.872, 19.436], [1.06, 9.009, 16.374], [0.721, 9.746, 18.327], [6.017, 6.781, 21.506], [9.516, 4.254, 21.708], [2.677, 6.806, 19.345], [6.271, 10.19, 14.554], [2.946, 8.131, 17.545], [0.098, 2.126, 16.183], [7.766, 5.368, 21.989], [7.762, 3.93, 23.52], [7.784, 9.625, 16.252], [0.766, 5.37, 21.995], [0.86, 4.532, 17.924], [6.084, 3.415, 17.858], [9.544, 3.269, 17.744], [2.504, 5.219, 14.857], [5.954, 1.776, 19.214], [2.728, 5.232, 17.974], [6.313, 8.593, 18.603], [2.512, 1.534, 21.51], [2.514, 9.506, 21.708], [7.82, 4.52, 18.037], [4.244, 4.619, 15.772], [9.876, 0.707, 17.577], [0.764, 0.12, 21.995], [6.017, 1.53, 21.509], [4.419, 9.649, 18.346], [2.512, 6.784, 21.511], [1.296, 0.724, 15.562], [4.266, 5.369, 21.991], [3.834, 2.528, 18.496], [4.267, 6.735, 23.465], [7.806, 3.002, 19.54], [9.515, 9.505, 21.703], [4.266, 3.928, 23.518], [4.574, 0.316, 19.907], [6.016, 9.502, 21.702], [5.724, 6.255, 15.544], [7.759, 5.897, 19.629], [5.662, 5.878, 17.668], [0.765, 1.488, 23.47], [7.769, 5.634, 16.182], [9.735, 7.001, 19.414], [2.515, 2.782, 23.095], [9.272, 8.738, 18.56], [7.764, 9.179, 23.52], [0.762, 9.18, 23.52], [0.428, 0.376, 19.91], [0.072, 9.67, 14.31], [9.406, 1.713, 19.345], [2.514, 8.033, 23.096], [4.266, 9.177, 23.519], [0.766, 3.93, 23.522], [5.858, 0.47, 17.736], [7.766, 1.487, 23.469], [4.17, 8.112, 19.714], [4.265, 1.486, 23.464], [2.516, 4.255, 21.706], [9.515, 1.533, 21.513], [6.016, 8.031, 23.092], [9.514, 8.031, 23.093], [9.746, 5.782, 17.862], [4.009, 6.689, 14.329], [9.382, 4.749, 14.354], [3.839, 8.082, 14.241], [1.219, 3.894, 15.972], [2.636, 1.832, 18.391], [9.385, 3.503, 13.803], [6.671, 9.336, 15.553], [2.278, 8.049, 16.212], [1.793, 6.746, 15.84], [1.01, 8.053, 19.422], [9.484, 2.425, 14.634], [2.587, 0.439, 18.188], [7.702, 9.683, 18.049], [4.301, 5.551, 19.908], [4.384, 4.261, 17.665], [8.548, 1.092, 11.814], [5.9, 8.196, 15.822], [6.971, 6.14, 13.97], [0.856, 9.957, 15.354]]}, "structure_after_r2SCAN": {"cell_angstrom": [10.5, 10.5, 29.0], "elements": "Si Si Si Si O Si O O O O O O O O Si O Si O O O O Si Si O Si O Si Si O Si O Si O O Si O O Si Si O Si O O O Si O Si O O O O O O O O Si O O O Si O O O O O O Si O O O Si O O O O Hf Hf Hf O O Hf O Hf O Hf O O Hf O O Hf Hf O O Hf Hf O O Hf Hf O O O O Hf O O Hf O Hf O O Hf O O O O O O O Hf O O O O Hf Hf O O O O O Hf Hf O O O O O O O O Hf Hf O O O B O B B B B O O O O Ga O Ga O O O B", "tags": "10110101010010101001100110010000001010010001110011011111001011010101111012222222211112211112212111111122111221212121221211121121221112221212222211111111111111111111", "positions_angstrom": [[5.662, 10.279, 13.076], [0.029, 0.477, 6.469], [4.229, 1.254, 11.19], [1.39, 1.15, 10.146], [0.359, 4.674, 5.829], [9.332, 2.509, 11.206], [9.82, 3.483, 7.852], [2.595, 1.183, 11.238], [0.684, 6.24, 8.039], [6.76, 9.945, 11.956], [0.181, 1.954, 5.817], [3.672, 9.9, 8.121], [0.201, 7.558, 10.134], [10.15, 7.222, 5.84], [4.432, 3.892, 9.757], [7.643, 7.976, 5.918], [10.373, 6.102, 9.43], [6.54, 6.491, 7.716], [8.519, 3.264, 5.549], [4.743, 10.471, 10.34], [1.11, 8.126, 12.484], [5.299, 6.483, 8.728], [2.772, 0.63, 7.519], [2.148, 4.86, 12.869], [8.267, 10.151, 11.511], [7.267, 3.893, 7.771], [9.726, 9.904, 8.99], [2.01, 5.074, 11.253], [4.418, 3.445, 8.22], [9.18, 8.419, 6.345], [9.658, 9.838, 5.669], [4.358, 3.107, 6.65], [4.987, 6.878, 5.638], [2.139, 1.494, 8.747], [8.718, 6.258, 14.544], [1.559, 10.446, 6.677], [4.684, 8.99, 13.082], [0.732, 6.16, 6.409], [6.57, 6.749, 6.128], [5.068, 7.964, 9.411], [3.713, 6.039, 6.3], [9.44, 8.628, 7.964], [3.912, 6.239, 7.904], [4.922, 2.607, 10.617], [4.064, 9.235, 9.551], [2.548, 6.572, 10.99], [8.556, 4.02, 8.726], [9.779, 0.637, 7.913], [4.804, 1.093, 12.695], [9.687, 7.554, 14.359], [2.232, 6.563, 5.908], [0.318, 2.247, 10.626], [5.353, 5.255, 9.818], [9.143, 9.05, 12.283], [8.387, 3.108, 10.037], [10.294, 8.632, 13.303], [7.074, 5.351, 5.478], [8.817, 5.601, 9.049], [9.359, 3.615, 12.368], [9.993, 3.36, 6.24], [0.524, 5.05, 10.519], [3.273, 8.971, 14.978], [3.708, 4.437, 5.952], [0.521, 10.247, 9.95], [3.584, 1.677, 6.561], [1.824, 2.905, 18.131], [7.146, 3.866, 6.146], [2.948, 4.122, 10.358], [2.661, 8.916, 10.314], [8.418, 9.916, 9.921], [1.606, 7.874, 10.951], [5.812, 2.971, 5.916], [1.235, 5.898, 19.581], [1.199, 7.142, 23.224], [8.203, 7.142, 23.216], [4.702, 0.523, 21.746], [6.451, 3.188, 22.846], [8.202, 0.525, 21.748], [6.452, 4.658, 21.454], [9.954, 7.187, 21.261], [9.951, 3.187, 22.853], [8.246, 0.797, 19.299], [6.238, 7.27, 19.175], [1.237, 9.302, 16.083], [1.228, 10.028, 18.084], [6.453, 7.186, 21.261], [9.952, 4.659, 21.462], [3.065, 7.197, 19.123], [6.408, 10.535, 14.478], [3.072, 8.613, 17.38], [0.519, 2.419, 15.974], [8.202, 5.773, 21.743], [8.198, 4.335, 23.274], [8.107, 9.926, 15.999], [1.202, 5.775, 21.749], [1.259, 4.897, 17.697], [6.482, 3.883, 17.74], [9.98, 3.593, 17.536], [2.812, 5.493, 14.684], [6.388, 2.173, 18.986], [3.114, 5.604, 17.78], [6.751, 9.01, 18.399], [2.948, 1.939, 21.264], [2.951, 9.911, 21.462], [8.308, 4.824, 17.868], [4.574, 4.908, 15.577], [10.321, 1.012, 17.345], [1.2, 0.525, 21.749], [6.454, 1.935, 21.263], [4.84, 10.078, 18.1], [2.948, 7.19, 21.265], [1.627, 0.998, 15.241], [4.702, 5.774, 21.745], [4.24, 2.925, 18.289], [4.703, 7.14, 23.219], [8.26, 3.332, 19.333], [9.951, 9.91, 21.457], [4.702, 4.333, 23.272], [4.996, 0.711, 19.661], [6.452, 9.908, 21.457], [6.002, 6.555, 15.328], [8.161, 6.271, 19.392], [5.859, 6.358, 17.416], [1.201, 1.893, 23.224], [8.038, 5.868, 16.03], [10.129, 7.364, 19.178], [2.952, 3.187, 22.849], [9.707, 9.079, 18.302], [8.2, 9.584, 23.274], [1.198, 9.585, 23.274], [0.89, 0.709, 19.654], [0.316, 9.987, 14.008], [9.881, 2.032, 19.101], [2.95, 8.438, 22.85], [4.702, 9.582, 23.273], [1.202, 4.335, 23.276], [6.255, 0.901, 17.49], [8.202, 1.892, 23.223], [4.574, 8.503, 19.402], [4.701, 1.891, 23.218], [2.952, 4.66, 21.46], [9.951, 1.938, 21.267], [6.452, 8.436, 22.846], [9.951, 8.436, 22.847], [10.122, 6.112, 17.632], [4.247, 6.956, 14.15], [9.669, 5.03, 14.162], [4.045, 8.334, 14.071], [1.615, 4.18, 15.783], [3.052, 2.226, 18.174], [9.58, 3.752, 13.686], [6.936, 9.649, 15.388], [2.462, 8.368, 16.007], [2.069, 7.009, 15.727], [1.382, 8.416, 19.306], [9.76, 2.714, 14.55], [3.024, 0.842, 17.922], [8.165, 10.039, 17.796], [4.713, 5.956, 19.686], [4.767, 4.666, 17.484], [8.735, 1.159, 11.836], [6.192, 8.497, 15.651], [7.292, 6.438, 13.802], [1.101, 10.26, 15.059]]}, "run_times": ["melt and quench of 2 cells with the learned potential PET-MAD, 64 runs (164 atoms): 2,203 to 5,410 s each on 4 vCPUs (AMD EPYC, Intel Xeon).", "r²SCAN relaxation, 128 runs (164 atoms): 99 to 746 s each on 16 vCPUs (AMD EPYC, Intel Xeon).", "HSE06 single point, 4 runs (164 atoms): 382 to 985 s each on 16 vCPUs (AMD EPYC, Intel Xeon)."]}